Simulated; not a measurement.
{"formula": "C34H8Cu4F20", "space_group": "P-1", "property": "electric field gradients and quadrupole couplings", "method": {"name": "r²SCAN+rVV10", "program": "dft", "known_error": "In our tests on 74 crystals, 83 quadrupole couplings of various elements lay typically 10% from the measured ones, and within 25% four times in five, though small ones can be far off."}, "notes": ["The gradients are for atoms at rest. Vzz is the tensor's principal value of largest size. A coupling is the size of eQVzz/h, for the isotope's tabulated quadrupole moment Q (Stone, IAEA, INDC(NDS)-0833, 2021). A site's number counts its element's sites in the structure's order.", "Our tests had no ²H. Where water or a CH₃, NH₃ or NH₄ group turns, a measured coupling is an average, and can be far smaller.", "The remaining notes are on the crystal's structure and ground state.", "r²SCAN+rVV10 puts Cu's and Ag's filled d levels too high, so such a compound's gap is typically 0.6 to 1.1 eV too narrow, and can close."], "caution": "Some of these results are doubtful; see the notes after them.", "values": {"sites": {"Cu1": {"Vzz_1e21_V_per_m2": -9.59, "asymmetry": 0.67, "Vzz_axis": "at 22° to its shortest bond (to C)", "isotope": "63Cu", "quadrupole_coupling_size_MHz": 51.0, "highest_NQR_line_MHz": 27.3}, "Cu2": {"Vzz_1e21_V_per_m2": -11.7, "asymmetry": 0.38, "Vzz_axis": "towards a neighbouring C", "isotope": "63Cu", "quadrupole_coupling_size_MHz": 62.2, "highest_NQR_line_MHz": 31.8}, "C1": {"Vzz_1e21_V_per_m2": 3.94, "asymmetry": 0.78}, "C2": {"Vzz_1e21_V_per_m2": 3.82, "asymmetry": 0.88}, "C3": {"Vzz_1e21_V_per_m2": 4.26, "asymmetry": 0.38}, "C4": {"Vzz_1e21_V_per_m2": 1.73, "asymmetry": 0.99}, "C5": {"Vzz_1e21_V_per_m2": 4.31, "asymmetry": 0.38}, "C6": {"Vzz_1e21_V_per_m2": 1.64, "asymmetry": 0.99}, "C7": {"Vzz_1e21_V_per_m2": 4.09, "asymmetry": 0.57}, "C8": {"Vzz_1e21_V_per_m2": 3.68, "asymmetry": 0.88}, "C9": {"Vzz_1e21_V_per_m2": 3.06, "asymmetry": 0.15}, "C10": {"Vzz_1e21_V_per_m2": 3.47, "asymmetry": 0.01}, "C11": {"Vzz_1e21_V_per_m2": 4.42, "asymmetry": 0.39}, "C12": {"Vzz_1e21_V_per_m2": 3.95, "asymmetry": 0.62}, "C13": {"Vzz_1e21_V_per_m2": 3.76, "asymmetry": 0.87}, "C14": {"Vzz_1e21_V_per_m2": 3.26, "asymmetry": 0.23}, "C15": {"Vzz_1e21_V_per_m2": 4.17, "asymmetry": 0.4}, "C16": {"Vzz_1e21_V_per_m2": 2.94, "asymmetry": 0.17}, "C17": {"Vzz_1e21_V_per_m2": 2.92, "asymmetry": 0.08}, "H1": {"Vzz_1e21_V_per_m2": 2.88, "asymmetry": 0.06, "isotope": "2H", "quadrupole_coupling_size_MHz": 0.199, "highest_NQR_line_MHz": 0.152}, "H2": {"Vzz_1e21_V_per_m2": 2.89, "asymmetry": 0.06, "isotope": "2H", "quadrupole_coupling_size_MHz": 0.2, "highest_NQR_line_MHz": 0.153}, "H3": {"Vzz_1e21_V_per_m2": 2.83, "asymmetry": 0.06, "isotope": "2H", "quadrupole_coupling_size_MHz": 0.196, "highest_NQR_line_MHz": 0.15}, "H4": {"Vzz_1e21_V_per_m2": 2.85, "asymmetry": 0.07, "isotope": "2H", "quadrupole_coupling_size_MHz": 0.197, "highest_NQR_line_MHz": 0.151}, "F1": {"Vzz_1e21_V_per_m2": 28.0, "asymmetry": 0.16}, "F2": {"Vzz_1e21_V_per_m2": 27.9, "asymmetry": 0.16}, "F3": {"Vzz_1e21_V_per_m2": 29.0, "asymmetry": 0.13}, "F4": {"Vzz_1e21_V_per_m2": 28.8, "asymmetry": 0.13}, "F5": {"Vzz_1e21_V_per_m2": 28.8, "asymmetry": 0.13}, "F6": {"Vzz_1e21_V_per_m2": 28.0, "asymmetry": 0.17}, "F7": {"Vzz_1e21_V_per_m2": 28.8, "asymmetry": 0.18}, "F8": {"Vzz_1e21_V_per_m2": 28.0, "asymmetry": 0.16}, "F9": {"Vzz_1e21_V_per_m2": 28.8, "asymmetry": 0.12}, "F10": {"Vzz_1e21_V_per_m2": 28.9, "asymmetry": 0.14}}}, "structure": {"cell": {"a": 9.113, "b": 9.06, "c": 10.537, "alpha": 70.21, "beta": 71.55, "gamma": 73.14}, "sites": [["Cu", "2i", 0.018, 0.4436, 0.1218], ["Cu", "2i", 0.1738, 0.3121, 0.9402], ["C", "2i", 0.0861, 0.3616, 0.6824], ["C", "2i", 0.1222, 0.1138, 0.2312], ["C", "2i", 0.1378, 0.3755, 0.5413], ["C", "2i", 0.1405, 0.4357, 0.7505], ["C", "2i", 0.1825, 0.0156, 0.3438], ["C", "2i", 0.1851, 0.2445, 0.1366], ["C", "2i", 0.2433, 0.4749, 0.4597], ["C", "2i", 0.2482, 0.5326, 0.6632], ["C", "2i", 0.2699, 0.9088, 0.9851], ["C", "2i", 0.2899, 0.0466, 0.8731], ["C", "2i", 0.2979, 0.5548, 0.521], ["C", "2i", 0.3117, 0.0468, 0.3654], ["C", "2i", 0.3154, 0.2702, 0.1635], ["C", "2i", 0.367, 0.8526, 0.0753], ["C", "2i", 0.3796, 0.1745, 0.2742], ["C", "2i", 0.4068, 0.1276, 0.8533], ["C", "2i", 0.4895, 0.93, 0.0564], ["H", "2i", 0.1787, 0.8465, 0.9984], ["H", "2i", 0.2188, 0.0827, 0.7985], ["H", "2i", 0.3528, 0.7455, 0.1607], ["H", "2i", 0.4309, 0.226, 0.7613], ["F", "2i", -0.0033, 0.0797, 0.214], ["F", "2i", 0.0198, 0.7325, 0.2437], ["F", "2i", 0.0846, 0.2997, 0.4816], ["F", "2i", 0.1187, 0.8923, 0.4319], ["F", "2i", 0.2896, 0.4961, 0.323], ["F", "2i", 0.3109, 0.6062, 0.7183], ["F", "2i", 0.3689, 0.9566, 0.4747], ["F", "2i", 0.3831, 0.3935, 0.0779], ["F", "2i", 0.3999, 0.6494, 0.4413], ["F", "2i", 0.5032, 0.203, 0.2968]], "relaxed_in": "r²SCAN+rVV10", "starting_structure": "a measured one from the Crystallography Open Database"}, "ground_state": {"method": "r²SCAN+rVV10", "program": "dft", "energy_above_hull_meV_per_atom": 406, "magnetic_order": "none"}, "notes_on_the_results": {"notes": ["By Löwdin's projections, Cu1's d orbitals hold 9.76 electrons, and dxy + dx²−y² − (dxz + dyz)/2 − dz² is +0.15, with z along the axis of Vzz; Cu2's d orbitals hold 9.72 electrons, and dxy + dx²−y² − (dxz + dyz)/2 − dz² is +0.15, with z along the axis of Vzz. These counts move charge from anions to cations, so they compare only between sites with like neighbours, and to about 0.03 electron. A positive imbalance makes Vzz more positive, but uneven p orbitals, which aren't counted, often outweigh it.", "Where the asymmetry is near 1, Vzz's sign and axis say little.", "The remaining notes are on the crystal's structure and ground state.", "Its volume ends 6% smaller than in the measured structure from which it began. The calculation leaves out thermal and zero-point expansion."]}, "run_times": {"this_property": ["r²SCAN+rVV10 single point with electric field gradients (66 atoms, 60 k-points): 83 s on 16 vCPUs (Intel Xeon).", "r²SCAN+rVV10 single point (66 atoms, 60 k-points): 2.8 min on 16 vCPUs (Intel Xeon).", "Together these used 67 vCPU-minutes."]}}